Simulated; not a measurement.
{"material": "amorphous Sc₂O₃", "defect": "interstitial Cu", "method": "These results are calculated by density functional theory, in the hybrid HSE06 unless a key names another functional. The film is modelled by 6 periodic cells, with no surface, which were chosen from 11 for a low energy and a wide gap. First the learned potential PET-MAD-S 1.6 quenched them from the melt at about 300 K/ps, with springs to keep hot anions from pairing. r²SCAN then aged each by keeping whichever of over 100 local disturbances lowered it, and r²SCAN+rVV10 relaxed it to zero stress. Plain r²SCAN then relaxed its atoms once more. Each site is a random hollow of a cell. The film only relaxes about the defect, and isn't melted or annealed with it, so an impurity that was there during growth may be bonded otherwise. The search can move the defect by a bond or more, and to another place at each charge. Our plane-wave PAW DFT code relaxed each charge at fixed volume and spin, first in r²SCAN (500 eV) from distorted starts and from the neighbouring charges' structures, and then in HSE06 (450 eV) from the best of those, and at some sites also from the bond that two holes make in the cell with nothing added, at Γ. Spin–orbit coupling and zero-point motion are left out. Charged cells have Kumagai and Oba's correction, and vertical levels that of Gake et al., both in our own code, with the film's dielectric constants from perturbation theory in r²SCAN, at Γ in one to three of its cells. A carrier that is trapped away from the defect gets a point charge of its own, even in a neutral cell. Where such a neutral has one pair and no spin, the defect's point charge is shifted by the dipole of the ions' moves. With a distant carrier the correction is rough, and can be off by more than the error stated below.", "known_error": "In our tests, mostly on vacancies, H and main-group guests in oxides and nitrides, a site's thermodynamic level in HSE06 moved by 0.05 eV in VASP at the same structures (root mean square), by 0.2 in a cell four times as large, and by 0.2 with 60% more starts, which moved a mean of six sites by 0.1. Most hardly moved, and a few by 1 eV or more. Those starts moved HSE06's vertical levels by 0.4 eV, and formation energies in both HSE06 and r²SCAN by 0.2, apart from two sites in Si₃N₄. Where we compared them, HSE06's gaps of such cells lay from about 1.5 eV under measured ones (SiO₂ and AlN) to about 1 over (Nb₂O₅), so whether a level near an edge is in a real film's gap isn't settled.", "check_against_measurements": "In HSE06, eleven vertical levels in amorphous oxides were 0.9 eV from measured absorption, photoemission and detrapping energies (root mean square), which misses our bar of 0.6, though an absorption also has the attraction that these leave out. The error in a change was 1.2 eV, against 2.1 for predicting none. HSE06's thermodynamic levels in two silicate glasses failed against redox potentials in melts: under 80% of pairs were in order, and changes were worse than predicting none. A melt compensates each charge and these cells don't, and the errors follow the defect's charge, by about 1 eV for each unit.", "definitions": "A level is the Fermi level at which two relaxed charges are equal in energy, whatever barrier lies between them. A vertical level keeps the atoms of its first charge, and has no attraction between electron and hole. Each method's edges are its own highest filled and lowest empty levels of the same cell with nothing added. They can be tail states, and they and the film's own traps can lie on the miscoordinated atoms that a fast quench leaves. U is the level at which a charge gains an electron less that at which it loses one. It is given only at sites where every carrier is on or beside the defect, and the spin on the Cu changes in both steps with no bond between anions made or broken, so its mean needn't be the difference of the mean levels. A carrier counts as spread if under about half of it lies in a sphere of 15 atoms' volume. So small a cell can't hold a shallow, hydrogen-like state. A state with no unpaired electron is spin-restricted. Some vertical levels' final states were also tried with two unpaired electrons, of parallel or opposed spins, and the lowest that is on or beside the defect counts. Each method has its own state of each charge, which is the lowest that it found before any correction, except that one with a spread carrier has to be 0.7 eV lower to count, and one with a carrier trapped elsewhere 0.5 eV. Charges that weren't tried can be lower, as the film itself can trap further carriers. A bond is any contact within 0.45 Å of the covalent radii's sum that no third atom bridges at over 80°. But two cations, or two anions, that have two N or O neighbours in common count as bonded only if they share a filled orbital near the gap. Formation energies have the Fermi level at the method's own valence edge, and exchange atoms with fcc Cu. They leave out what the glass itself gained, where undoing the defect shows a gain. If the Cu held all the change, its formal valence would be the charge.", "charges_tried": ["+3", "+2", "+1", "0", "−1"], "sites": 6, "levels": [{"charges": "+3/+2", "above_valence_edge_in_hse06_ev": {"mean": 0.99, "standard_deviation": 0.55, "sites": 6}, "below_conduction_edge_in_hse06_ev": {"mean": 4.5, "standard_deviation": 0.54, "sites": 6}, "above_valence_edge_by_site_in_hse06_ev": [0.66, 1.08, 0.89, 0.62, 0.63, 2.04], "above_valence_edge_where_all_carriers_are_on_or_beside_the_defect_in_hse06_ev": {"mean": 0.77, "standard_deviation": 0.2, "sites": 5}, "above_valence_edge_in_r2scan_ev": {"mean": 0.57, "standard_deviation": 0.34, "sites": 6}, "notes_on_hse06": ["At 1 of the 6 sites a carrier lies mainly on the film's atoms beyond the defect's first neighbours at charge +3, in a trap that the film has anyway or that the defect made."]}, {"charges": "+2/+1", "above_valence_edge_in_hse06_ev": {"mean": 2.23, "standard_deviation": 0.56, "sites": 6}, "below_conduction_edge_in_hse06_ev": {"mean": 3.25, "standard_deviation": 0.48, "sites": 6}, "above_valence_edge_by_site_in_hse06_ev": [3.02, 2.75, 2.05, 2.18, 1.9, 1.52], "above_valence_edge_in_r2scan_ev": {"mean": 1.47, "standard_deviation": 0.53, "sites": 6}}, {"charges": "+1/0", "above_valence_edge_in_hse06_ev": {"mean": 4.52, "standard_deviation": 0.25, "sites": 6}, "below_conduction_edge_in_hse06_ev": {"mean": 0.97, "standard_deviation": 0.28, "sites": 6}, "above_valence_edge_by_site_in_hse06_ev": [4.65, 4.63, 4.65, 4.69, 4.45, 4.04], "above_valence_edge_in_r2scan_ev": {"mean": 3.66, "standard_deviation": 0.26, "sites": 6}, "notes_on_hse06": ["At 1 of the 6 sites the spin changes on the atoms beside the Cu, and hardly on the Cu itself."]}, {"charges": "0/−1", "above_valence_edge_in_hse06_ev": {"mean": 4.0, "standard_deviation": 0.17, "sites": 6}, "below_conduction_edge_in_hse06_ev": {"mean": 1.49, "standard_deviation": 0.27, "sites": 6}, "above_valence_edge_by_site_in_hse06_ev": [3.81, 3.94, 4.25, 4.14, 3.94, 3.89], "above_valence_edge_in_r2scan_ev": {"mean": 3.17, "standard_deviation": 0.21, "sites": 6}, "notes_on_hse06": ["At 1 of the 6 sites the spin changes on the atoms beside the Cu, and hardly on the Cu itself."]}, {"charges": "+3/+1", "above_valence_edge_in_hse06_ev": {"mean": 1.61, "standard_deviation": 0.27, "sites": 6}, "below_conduction_edge_in_hse06_ev": {"mean": 3.87, "standard_deviation": 0.17, "sites": 6}, "above_valence_edge_by_site_in_hse06_ev": [1.84, 1.92, 1.47, 1.4, 1.26, 1.78], "above_valence_edge_where_all_carriers_are_on_or_beside_the_defect_in_hse06_ev": {"mean": 1.58, "standard_deviation": 0.29, "sites": 5}, "above_valence_edge_in_r2scan_ev": {"mean": 1.02, "standard_deviation": 0.27, "sites": 6}, "notes_on_hse06": ["At 1 of the 6 sites a carrier lies mainly on the film's atoms beyond the defect's first neighbours at charge +3, in a trap that the film has anyway or that the defect made."]}, {"charges": "+1/−1", "above_valence_edge_in_hse06_ev": {"mean": 4.26, "standard_deviation": 0.17, "sites": 6}, "below_conduction_edge_in_hse06_ev": {"mean": 1.23, "standard_deviation": 0.25, "sites": 6}, "above_valence_edge_by_site_in_hse06_ev": [4.23, 4.28, 4.45, 4.42, 4.2, 3.97], "above_valence_edge_in_r2scan_ev": {"mean": 3.42, "standard_deviation": 0.18, "sites": 6}}], "vertical_levels": [{"from_charge": "+3", "to_charge": "+2", "above_valence_edge_in_hse06_ev": {"mean": 1.97, "standard_deviation": 0.23, "sites": 5}, "below_conduction_edge_in_hse06_ev": {"mean": 3.51, "standard_deviation": 0.25, "sites": 5}, "above_valence_edge_by_site_in_hse06_ev": [1.79, 2.27, 2.17, 1.87, 1.78, null], "notes_on_hse06": ["At 1 of the 6 sites there is no value, as a carrier lay away from the defect, the orbital nearest the gap wasn't the defect's, the changed state wasn't found on it, or a calculation failed. Any mean leaves such sites out."]}, {"from_charge": "+2", "to_charge": "+3", "above_valence_edge_in_hse06_ev": {"mean": -0.34, "standard_deviation": 0.17, "sites": 4}, "below_conduction_edge_in_hse06_ev": {"mean": 5.86, "standard_deviation": 0.14, "sites": 4}, "above_valence_edge_by_site_in_hse06_ev": [-0.35, -0.1, -0.4, -0.49, null, null], "notes_on_hse06": ["At 4 of the 6 sites it lies within the valence band.", "At 2 of the 6 sites there is no value, as a carrier lay away from the defect, the orbital nearest the gap wasn't the defect's, the changed state wasn't found on it, or a calculation failed. Any mean leaves such sites out."]}, {"from_charge": "+2", "to_charge": "+1", "above_valence_edge_in_hse06_ev": {"mean": 3.77, "standard_deviation": 0.37, "sites": 6}, "below_conduction_edge_in_hse06_ev": {"mean": 1.72, "standard_deviation": 0.32, "sites": 6}, "above_valence_edge_by_site_in_hse06_ev": [4.18, 4.2, 3.58, 3.69, 3.71, 3.23]}, {"from_charge": "+1", "to_charge": "+2", "above_valence_edge_in_hse06_ev": {"mean": 0.64, "standard_deviation": 0.7, "sites": 6}, "below_conduction_edge_in_hse06_ev": {"mean": 4.85, "standard_deviation": 0.69, "sites": 6}, "above_valence_edge_by_site_in_hse06_ev": [1.85, 0.27, 0.71, 0.89, 0.33, -0.2], "notes_on_hse06": ["At 1 of the 6 sites it lies within the valence band."]}, {"from_charge": "0", "to_charge": "+1", "above_valence_edge_in_hse06_ev": {"mean": 2.8, "standard_deviation": 0.34, "sites": 5}, "below_conduction_edge_in_hse06_ev": {"mean": 2.72, "standard_deviation": 0.44, "sites": 5}, "above_valence_edge_by_site_in_hse06_ev": [2.4, 2.61, null, 3.13, 3.17, 2.67], "notes_on_hse06": ["At 1 of the 6 sites there is no value, as a carrier lay away from the defect, the orbital nearest the gap wasn't the defect's, the changed state wasn't found on it, or a calculation failed. Any mean leaves such sites out."]}, {"from_charge": "0", "to_charge": "−1", "above_valence_edge_in_hse06_ev": {"mean": 5.06, "standard_deviation": 0.25, "sites": 5}, "below_conduction_edge_in_hse06_ev": {"mean": 0.46, "standard_deviation": 0.36, "sites": 5}, "above_valence_edge_by_site_in_hse06_ev": [4.79, 4.94, null, 5.24, 5.4, 4.94], "notes_on_hse06": ["At 1 of the 6 sites there is no value, as a carrier lay away from the defect, the orbital nearest the gap wasn't the defect's, the changed state wasn't found on it, or a calculation failed. Any mean leaves such sites out.", "At 1 of the 6 sites it lies within the conduction band."]}, {"from_charge": "−1", "to_charge": "0", "above_valence_edge_in_hse06_ev": {"mean": 2.87, "standard_deviation": 0.07, "sites": 6}, "below_conduction_edge_in_hse06_ev": {"mean": 2.62, "standard_deviation": 0.14, "sites": 6}, "above_valence_edge_by_site_in_hse06_ev": [2.81, 2.89, 2.89, 2.96, 2.78, 2.87]}], "u_by_charge_in_hse06_ev": {"+2": {"mean": 1.6, "standard_deviation": 0.47, "sites": 5}, "+1": {"mean": 2.22, "standard_deviation": 0.43, "sites": 5}, "0": {"mean": -0.55, "standard_deviation": 0.26, "sites": 5}}, "states_in_hse06": [{"charge": "+3", "sites_by_where_its_carriers_lie": {"on or beside the defect": 5, "some trapped elsewhere in the film": 1}, "sites_where_it_is_the_lowest_of_the_charges_tried_somewhere_in_the_gap": 6, "sites_by_unpaired_electrons": {"0": 6}, "sites_with_a_new_bond_between_anions": {"O–O": 1}, "the_guests_spin_and_bonds_are_of": "the 5 of these sites with no carrier elsewhere", "bonds_of_the_added_Cu": {"O": {"mean_number": 4.2, "mean_length_angstrom": 1.86}}, "formation_energy_in_r2scan_ev": {"mean": -2.64, "standard_deviation": 0.68, "sites": 6}}, {"charge": "+2", "sites_by_where_its_carriers_lie": {"on or beside the defect": 6}, "sites_where_it_is_the_lowest_of_the_charges_tried_somewhere_in_the_gap": 5, "sites_by_unpaired_electrons": {"1": 6}, "sites_by_element_with_most_spin": {"Cu": 6}, "spin_on_the_added_Cu_where_the_state_has_unpaired_electrons": {"mean": 0.68, "standard_deviation": 0.02, "sites": 6}, "bonds_of_the_added_Cu": {"O": {"mean_number": 4.2, "mean_length_angstrom": 1.98}}, "formation_energy_in_r2scan_ev": {"mean": -2.07, "standard_deviation": 0.76, "sites": 6}}, {"charge": "+1", "sites_by_where_its_carriers_lie": {"on or beside the defect": 6}, "sites_where_it_is_the_lowest_of_the_charges_tried_somewhere_in_the_gap": 6, "sites_by_unpaired_electrons": {"0": 6}, "bonds_of_the_added_Cu": {"O": {"mean_number": 2.8, "mean_length_angstrom": 1.98}, "Sc": {"mean_number": 1.0, "mean_length_angstrom": 2.77}}, "formation_energy_in_r2scan_ev": {"mean": -0.6, "standard_deviation": 0.65, "sites": 6}}, {"charge": "0", "sites_by_where_its_carriers_lie": {"on or beside the defect": 6}, "sites_where_it_is_the_lowest_of_the_charges_tried_somewhere_in_the_gap": 0, "sites_by_unpaired_electrons": {"1": 6}, "sites_by_element_with_most_spin": {"Cu": 5, "Sc": 1}, "spin_on_the_added_Cu_where_the_state_has_unpaired_electrons": {"mean": 0.3, "standard_deviation": 0.09, "sites": 6}, "bonds_of_the_added_Cu": {"O": {"mean_number": 2.5, "mean_length_angstrom": 2.0}, "Sc": {"mean_number": 2.2, "mean_length_angstrom": 2.82}}, "formation_energy_in_r2scan_ev": {"mean": 3.06, "standard_deviation": 0.59, "sites": 6}}, {"charge": "−1", "sites_by_where_its_carriers_lie": {"on or beside the defect": 6}, "sites_where_it_is_the_lowest_of_the_charges_tried_somewhere_in_the_gap": 6, "sites_by_unpaired_electrons": {"0": 6}, "bonds_of_the_added_Cu": {"Sc": {"mean_number": 3.5, "mean_length_angstrom": 2.7}, "O": {"mean_number": 2.3, "mean_length_angstrom": 2.1}}, "formation_energy_in_r2scan_ev": {"mean": 6.23, "standard_deviation": 0.46, "sites": 6}}], "film": {"cells": 6, "atoms_in_a_cell": {"O": 63, "Sc": 42}, "atoms_of_all_its_cells_by_number_of_bonds_in_r2scan": {"O": {"3": 54, "4": 289, "5": 35}, "Sc": {"5": 50, "6": 171, "7": 31}}, "density_in_r2scan_rvv10_g_per_cm3": 3.82, "static_dielectric_constant_in_r2scan": 20.23, "electronic_dielectric_constant_in_r2scan": 4.37, "gap_in_hse06_ev": 5.48, "gap_in_r2scan_ev": 4.2, "cells_found_to_trap_one_hole_stably_with_nothing_added_in_hse06": "6 of 6", "level_of_that_hole_above_valence_edge_in_hse06_ev": {"mean": 0.9, "standard_deviation": 0.07, "sites": 6}, "cells_found_to_trap_one_electron_stably_with_nothing_added_in_hse06": "6 of 6", "level_of_that_electron_above_valence_edge_in_hse06_ev": {"mean": 4.99, "standard_deviation": 0.14, "sites": 6}}, "run_times": ["a batch of r²SCAN relaxations in our DFT code, 218 runs (105 to 106 atoms): 13 to 572 s each on 16 vCPUs (AMD EPYC, Intel Xeon).", "a batch of HSE06 relaxations in our DFT code, 45 runs (105 to 106 atoms): 36 to 466 s each on 16 vCPUs (AMD EPYC).", "a batch of HSE06 single points in our DFT code, 6 runs (106 atoms): 325 to 446 s each on 16 vCPUs (AMD EPYC).", "a further HSE06 single point in our DFT code, 6 runs (106 atoms): 144 to 446 s each on 8 vCPUs (Intel Xeon).", "a further HSE06 single point in our DFT code (106 atoms): 84 s on 16 vCPUs (Intel Xeon).", "a further HSE06 single point in our DFT code, with no result (106 atoms): 4 s on 8 vCPUs (Intel Xeon).", "a further HSE06 relaxation in our DFT code, 2 runs (106 atoms): 112 to 293 s each on 16 vCPUs (Intel Xeon).", "a further r²SCAN relaxation in our DFT code, 2 runs (106 atoms): 49 to 101 s each on 16 vCPUs (Intel Xeon)."]}